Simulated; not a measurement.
{"formula": "V5CrGe2", "space_group": "P-4m2", "property": "plasma frequency and Fermi velocity", "method": {"name": "r²SCAN", "program": "The DFT code and BoltzTraP2 26.3.1", "known_error": "In our tests on 28 metals, its plasma frequencies missed the measured ones by 13% in the median and were mostly too high, most of all in the magnets Fe and FeSn, at 1.7 and 2.6 times the measured."}, "notes": ["BoltzTraP2 interpolated the bands from 110 irreducible k-points. The sums over the Fermi surface are at 300 K, without spin–orbit coupling. The plasma frequency is Drude's, unscreened. All electrons are taken to have one mean free path λ, which isn't calculated. Correlations that make electrons heavier are left out.", "These are the figures of the magnetic order that is given, and can change much with that order.", "The remaining notes are on the crystal's structure and ground state.", "r²SCAN puts the magnetic metals Cr, Fe and Co too low in energy beside many of their compounds, so one that has been made can seem unstable, most of all where that element is among its competing phases.", "r²SCAN can give a metal moments that are too large, or that the real one lacks, and can choose the wrong order."], "structure": {"cell": {"a": 4.718, "c": 4.708}, "sites": [["V", "1a", 0, 0, 0], ["V", "4k", 0.253, 0.5, 0.2497], ["Cr", "1d", 0, 0, 0.5], ["Ge", "2g", 0, 0.5, 0.7508]], "relaxed_in": "r²SCAN", "starting_structure": "a calculated one from the Open Quantum Materials Database"}, "values": {"plasma_frequency_eV": 2.46, "rms_fermi_velocity_1e5_m_per_s": 1.76, "resistivity_times_mean_free_path_1e-16_ohm_m2": 15.5, "lowest_plasma_frequency_eV": 2.22, "highest_plasma_frequency_eV": 2.57, "resistivity_times_mean_free_path_along_best_axis_1e-16_ohm_m2": 14.3, "resistivity_times_mean_free_path_along_worst_axis_1e-16_ohm_m2": 18.6}, "ground_state": {"method": "r²SCAN", "program": "dft", "energy_above_hull_meV_per_atom": 8, "magnetic_order": "antiferromagnetic"}, "notes_on_the_results": {"notes": ["The plasma frequency is 2.57 eV in the ab plane and 2.22 along c, with a root mean square of 2.46. On their own k-mesh, these sums have 0.98 states per eV and atom at the Fermi level.", "The resistivity times λ is 14.3 × 10⁻¹⁶ Ω m² in the ab plane and 18.6 along c, with a harmonic mean of 15.5."]}, "run_times": {"this_property": ["r²SCAN single point with band energies, 3 runs (16 atoms, 432 k-points, spin-polarised): from 52 s (bands at 48 k-points) to 1.9 min (bands at 320 k-points) on 16 vCPUs (AMD EPYC), summing to 3.9 min.", "BoltzTraP2, band interpolation and Boltzmann transport, 2 runs (16 atoms, 30 bands): 7 s (48 irreducible k-points) and 7 s (110 irreducible k-points) on 4 vCPUs (AMD EPYC).", "Together these used 63 vCPU-minutes."]}}